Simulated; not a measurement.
{"formula": "Ba2NiOsO6", "space_group": "Fm-3m", "property": "surface energy and work function", "of": {"face": "(1 0 0)", "terminations": ["Ba2O2, with NiOsO4 at 2.01 Å beneath it as cut", "NiOsO4, with Ba2O2 at 2.01 Å beneath it as cut"]}, "method": {"name": "r²SCAN on a slab", "program": "dft", "known_error": "In our r²SCAN tests on four faces of Fe and Ni, work functions were 0.25 to 1.0 eV too low, and Fe's mean surface energy matched measurement; other magnets' are untested."}, "notes": ["The slab was started in the crystal's magnetic order, and no other was tried at the face.", "The surface stress is rough: in our test on one face of a metal, it went from 0.8 to 1.9 N/m with the mesh and the thickness.", "The moments are sizes, for each element's outermost atoms, however deep those lie. Each is within a sphere whose radius is about 0.4 of its atom's shortest bond, so a change in that bond at the face changes the value by that alone.", "The cut breaks 24.8 Ba–O (2.84 Å), 3.1 Ni–O (2.08 Å) and 3.1 Os–O (1.93 Å) bonds per nm², for the two new faces together.", "The slab's two sides differ, so its energy and stress are their means, and any pair of numbers is in the order of the terminations.", "The slab's atoms weren't shaken in DFT, so any distortion that orders the orbitals at the face may have been missed. In our tests with a U on six faces whose ions have a choice of orbitals, shaking lowered two surface energies, by 12 and 23%.", "The slab is bare and stoichiometric. A learned potential (PET-OMat) chose its cut and starting positions, from which r²SCAN relaxed it, with its middle held. A reconstruction may have been missed, and no other thickness was tried.", "The values leave out spin–orbit coupling.", "The remaining notes are on the crystal's structure and ground state.", "Without a U, r²SCAN can turn an insulating oxide or halide with moments into a metal.", "The magnetic orders were compared without spin–orbit coupling, which is strong on Os, and can change which is lowest.", "r²SCAN can give a metal moments that are too large, or that the real one lacks, and can choose the wrong order."], "caution": "Some of these results are doubtful; see the notes after them.", "values": {"mean_surface_energy_J_per_m2": 1.21, "work_function_eV": [2.64, 5.04], "mean_tensile_surface_stress_averaged_over_directions_N_per_m": 2.3, "outer_atoms_move_out_from_slab_middle_A": [{"O": 0.02, "Ba": -0.09}, {"Ni": -0.06, "Os": -0.07, "O": 0.01}], "moment_within_spheres_of_topmost_atoms_μB": [{"Ni": 1.64, "Os": 0.94}, {"Ni": 1.68, "Os": 0.74}], "their_moment_within_spheres_in_the_crystal_μB": [{"Ni": 1.71, "Os": 0.91}, {"Ni": 1.71, "Os": 0.91}]}, "structure": {"cell": {"a": 8.035}, "sites": [["Ba", "8c", 0.25, 0.25, 0.25], ["Ni", "4a", 0, 0, 0], ["Os", "4b", 0.5, 0.5, 0.5], ["O", "24e", 0.2592, 0, 0]], "relaxed_in": "r²SCAN", "starting_structure": "a calculated one from the Open Quantum Materials Database", "slab": {"atoms": 30, "thickness_A": 12.1, "surface_cell": {"a": 5.68, "b": 5.68, "gamma": 90.0}}}, "ground_state": {"method": "r²SCAN", "program": "dft", "energy_above_hull_meV_per_atom": 0, "magnetic_order": "ferromagnetic"}, "notes_on_the_results": {"notes": ["In r²SCAN+U (U = 2.4 eV on Ni) the crystal is a metal. Here it's relaxed and cut without the U, which our slabs keep only for closed shells, or for magnets with a clear gap. The slab's d or f electrons may still have settled in other orbitals than the crystal's, which isn't checked directly.", "Another cut of this face gives 1.22 J/m².", "The remaining notes are on the crystal's structure and ground state.", "The Os ions lie on a symmetry axis and, by a rough count from the net moment, may have their d level partly filled. Uniform strains that split it led to no clearly lower state, but no run started from a Jahn–Teller distortion that alternates from ion to ion. So r²SCAN could have missed a gap that needs such a distortion, or an order of the orbitals or charges."]}, "run_times": {"this_property": ["The learned potential PET-OMat, first guess at the structure, which DFT may not use (10 atoms): 10 s on 4 vCPUs (AMD EPYC).", "The learned potential PET-OMat, screening and relaxations of candidate slabs, 3 runs (at most 96 atoms): from 1.7 min (1 face) to 3.1 min (8 faces) on 16 vCPUs (AMD EPYC), summing to 6.5 min.", "r²SCAN relaxation in a fixed cell, 5 runs (spin-polarised, cell with vacuum): from 49 s (40 atoms, 35 k-points, 6 steps) to 3.2 min (60 atoms, 28 k-points, 6 steps) on 16 vCPUs (AMD EPYC), summing to 6.8 min.", "r²SCAN single point, 8 runs (spin-polarised): from 50 s (10 atoms, 1,610 k-points) to 3.5 min (60 atoms, 60 k-points, cell with vacuum) on 16 vCPUs (AMD EPYC), summing to 13 min.", "r²SCAN single point (10 atoms, 1,400 k-points, spin-polarised): 1.9 min on 4 vCPUs (AMD EPYC).", "Together these used 7.2 vCPU-hours.", "These runs were for 5 cuts of its faces together."]}}